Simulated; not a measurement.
{"formula": "NaAgCd2Cl6", "space_group": "C2/c", "property": "relaxed structure and formation energy", "method": {"name": "r²SCAN+rVV10", "program": "dft"}, "notes": ["The hull is built from a list of measured and predicted phases of these elements, in the same method. Most of those were relaxed by a learned potential and then loosely by DFT, which in a few left the potential's cell as it was.", "In our tests the cohesive energies of 22 transition metals missed by 0.4 eV per atom on average, and a compound carries its elements' errors in proportion.", "A label such as Cl1 counts that element's sites, in the structure's order.", "The formation energy is relative to bcc Na, fcc Ag, hcp Cd and Cl₂ molecules.", "Our list of phases has no other structure of this formula, so none was compared.", "r²SCAN+rVV10 puts Cu's and Ag's filled d levels too high, so such a compound's gap is typically 1 to 2 eV too narrow, and can close."], "structure": {"cell": {"a": 13.115, "b": 11.487, "c": 6.892, "beta": 96.64}, "sites": [["Na", "4e", 0, 0.2327, 0.25], ["Ag", "4e", 0, 0.5895, 0.25], ["Cd", "8f", 0.2049, 0.1007, 0.7623], ["Cl", "8f", 0.1132, 0.4123, 0.1113], ["Cl", "8f", 0.1283, 0.269, 0.5894], ["Cl", "8f", 0.1298, 0.0779, 0.0873]], "relaxed_in": "r²SCAN+rVV10", "before_relaxation": {"source": "a calculated one from the Alexandria database", "space_group": "C2/c", "cell": {"a": 13.26, "b": 12.116, "c": 7.103, "beta": 100.22}, "sites": [["Na", "4e", 0, 0.2397, 0.25], ["Ag", "4e", 0, 0.5963, 0.25], ["Cd", "8f", 0.1989, 0.0946, 0.789], ["Cl", "8f", 0.1116, 0.4174, 0.1215], ["Cl", "8f", 0.1245, 0.2575, 0.6103], ["Cl", "8f", 0.1293, 0.0779, 0.1025]]}}, "values": {"formation_energy_eV_per_atom": -1.352, "energy_above_hull_meV_per_atom": 70, "cohesive_energy_eV_per_atom": 2.84, "band_gap_eV": 2.35, "gap_is_direct": false, "least_direct_gap_eV": 2.45, "density_g_per_cm3": 3.66, "volume_Å3_per_atom": 25.78, "magnetic_order": "none", "dimensions_of_bonding": 3, "is_polar": false, "nearest_neighbours_Å": {"Cd–Cl": 2.43, "Ag–Cl": 2.67, "Na–Cl": 2.75}, "neighbours": {"Na": "6 Cl (2 at 2.75 and 4 at 2.78 Å) [NaCl₆ octahedron, angles 83 to 101°]", "Ag": "6 Cl (2 at 2.67 and 4 at 2.75 Å) [AgCl₆ octahedron, angles 85 to 105°]", "Cd": "4 Cl at 2.43 to 2.56 Å [CdCl₄, with angles of 98 to 124°]", "Cl1": "1 Cd at 2.45 Å, 2 Ag at 2.75 Å and 1 Na at 2.78 Å", "Cl2": "1 Cd at 2.43 Å, 1 Ag at 2.67 Å and 1 Na at 2.75 Å", "Cl3": "2 Cd at 2.52 and 2.56 Å and 1 Na at 2.78 Å"}, "lowest_mixture_of_other_formulas": [{"formula": "CdCl2", "space_group": "R-3m", "share_of_atoms": 0.55, "formation_energy_eV_per_atom": -1.429, "structure_is_from": "the Materials Project"}, {"formula": "Na6CdCl8", "space_group": "Fm-3m", "share_of_atoms": 0.25, "formation_energy_eV_per_atom": -2.006, "structure_is_from": "the Materials Project"}, {"formula": "AgCl", "space_group": "Fm-3m", "share_of_atoms": 0.2, "formation_energy_eV_per_atom": -0.673, "structure_is_from": "the Materials Project"}], "energy_above_that_mixture_meV_per_atom": 70}, "notes_on_the_results": {"notes": ["DFT reaches this structure both by itself and after a learned potential has taken the relaxation's first steps. No distortion of lower symmetry was looked for, except any that an order of spins or orbitals brings, so the crystal may be unstable against one.", "Through its 6 Cl, Na shares edges with 3 Ag, and corners with 8 Cd. Through its 6 Cl, Ag shares edges with 3 Na and 2 Ag, and corners with 6 Cd. Through its 4 Cl, Cd shares corners with 4 Na, 3 Ag and 2 Cd (Cd–Cl–Cd 109°).", "No moments survive from a start with parallel spins.", "The band gap is indirect, from the zone-boundary point k = (1, 0, 0) to Γ. The least direct gap lies at Γ. Here k is in the reciprocal axes of the conventional cell."], "on_the_method": {"known_error": "On compounds with a large volume per atom in our tests, it missed measured formation enthalpies by 0.06 eV per atom and volumes by 1.7% on average. Its competing phases and elements may have used any of our builds. Put on one zero, their energies agreed within 0.13 meV per atom in nine of ten, but about one magnetic run in fifty ended in another state."}}, "run_times": {"relaxation_and_ground_state": ["The learned potential PET-MAD, first guess at the structure, which DFT may not use (20 atoms): 12 s on 4 vCPUs (Intel Xeon).", "r²SCAN+rVV10 single point, 3 runs (20 atoms): from 9 s (24 k-points, spin-polarised) to 23 s (90 k-points) on 16 vCPUs, summing to 42 s.", "r²SCAN+rVV10 relaxation, 2 runs (20 atoms): 23 s (12 k-points, 5 steps) and 28 s (24 k-points, 8 steps) on 16 vCPUs (Intel Xeon).", "r²SCAN+rVV10 single point with band energies, 2 runs (20 atoms, 24 k-points): 12 s (bands at 10 k-points) and 21 s (bands at 56 k-points) on 16 vCPUs (Intel Xeon).", "Together these used 34 vCPU-minutes."]}}